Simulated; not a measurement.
{"material": "amorphous Tm₂O₃ on monolayer WSe₂", "family": "amorphous insulators on monolayer channels", "design": {"channel": "WSe2", "host": "Tm", "guest": null, "share": 0.4, "nitrogen": 0}, "what": "one periodic stack of amorphous Tm₂O₃ and monolayer WSe₂, with two interfaces", "formula": "Tm46W12H8O73Se24", "method": "A stack is periodic, with one perfect trigonal prismatic sheet of 12 formula units between the two faces of a film of the insulator. The film was melted and quenched alone by the learned potential PET-MAD, with every mass set to 25 u, and four hydrogens on each face, which extra anions balance (two H₂O in an oxide). Restraints kept it within 21 Å, the anions apart, and each hydrogen on an anion near its face. That potential, with D3's dispersion, laid the sheet on the film and set the stack's height. Then r²SCAN+rVV10 relaxed its atoms for up to about eight steps at Γ, and r²SCAN at one other k-point lined up the sheet and the film's middle by the potentials at their atoms. The insulator's edges are medians over 6 cells of the glass alone, which PET-MAD quenched and r²SCAN relaxed. They are from PBE0 with 1/ε∞ of exact exchange, in one snapshot of PET-MAD's zero-point and 300 K vibrations. The sheet is cut from the 2H crystal, as r²SCAN+rVV10 relaxes that. Its edges are the free sheet's in HSE06, each moved as spin–orbit coupling moves r²SCAN's. The code is our DFT code, but for the crystal, the spin–orbit shifts and the glass's ε∞, which are VASP's.", "check_against_measurements": {"summary": "This method failed its check, against 20 barriers for holes by photoemission on MoS₂ and WS₂ of one or more layers. A change of insulator was 1.31 eV off (root mean square), where 0.5 was allowed and predicting no change gives 1.28. The values were 1.0 eV off, and the worst, one each of TiO₂ and ZnO, 2.5 eV. Three changes of channel on silica were 0.95 eV off, against 0.57. Six conduction edges by internal photoemission were from 0.4 eV too low to 1.4 eV too high. These figures are from before hydrogen was tethered to the anions in the melt. The channel's gap, which the barrier for electrons subtracts, is unchecked, as are the density, the permittivity and the bonds.", "properties": {}}, "known_limit": "Where our DFT code holds a lanthanide's 4f shell in the core, it uses pslibrary's PAW files with an added f projector. That projector was set by agreement with VASP, so a repeat in VASP isn't wholly independent.", "caveats": ["The barriers rest on the dipoles of the film's faces, which the potential and the assumed amount of hydrogen set, and the standard errors leave that out. The potential feels no long-range field, and nothing keeps a film unpolarised. So a stack's barriers are for the film's middle, between faces whose own can differ by 2 eV. An insulator that is grown on a sheet may meet it quite differently, and its screening of the sheet's gap isn't included.", "A stack has a gap if r²SCAN gives it over 0.3 eV at its one k-point. The others are averaged in, and the mean is unsound if they are the majority.", "The learned potential treated Tm as Lu. DFT has Tm with its 4f shell in the core, so the edges leave out any 4f levels.", "By our own rule, a cell is partly crystallised if its cations' strongest Bragg peak is over half a perfect crystal's. Glassy ones have 0.15 to 0.4 of it, and some lie between.", "The hybrid's gaps of these glasses can miss those of real films by about 2 eV either way. Silica's is 9.9 eV against a measured 8.9 (Afanas'ev and Stesmans, 2000).", "The quick quench leaves defects in some films, such as molecules of water, or silicon with under four anions."], "this_stack": {"electron_barrier_ev": 2.431, "hole_barrier_ev": 1.462, "r2scan_gap_at_one_k_point_ev": 2.026}, "mean_of_all_stacks": {"electron_barrier_ev": 2.587, "hole_barrier_ev": 1.307, "percent_with_a_gap": 100.0}, "partly_crystallised": false, "strongest_bragg_peak_of_the_cations": 0.31, "closest_pair_across_without_hydrogen": {"atoms": "Se–O", "angstrom": 2.97}, "hydrogens_on_no_anion": 0, "oxygens_with_two_or_more_hydrogens": 0, "quench_ps": 15.6, "structure_from_learned_potential": {"lattice_angstrom": [[11.424, 0.0, 0.0], [-5.712, 9.894, 0.0], [0.0, 0.0, 24.259]], "sites_fractional": [["W", 0.1908, 0.7138, 0.0652], ["Se", 0.8588, 0.3803, 0.9959], ["Se", 0.8579, 0.3811, 0.1341], ["W", 0.3584, 0.0476, 0.0639], ["Se", 0.026, 0.7124, 0.9953], ["Se", 0.0245, 0.7139, 0.1334], ["W", 0.1905, 0.2128, 0.0635], ["Se", 0.8592, 0.8813, 0.9955], ["Se", 0.8583, 0.8791, 0.1308], ["W", 0.3574, 0.546, 0.064], ["Se", 0.0242, 0.2143, 0.9956], ["Se", 0.0261, 0.2132, 0.1335], ["W", 0.525, 0.8816, 0.0643], ["Se", 0.1885, 0.5445, 0.998], ["Se", 0.1922, 0.5471, 0.1337], ["W", 0.5262, 0.3815, 0.0632], ["Se", 0.1919, 0.0466, 0.995], ["Se", 0.1905, 0.0462, 0.1317], ["W", 0.6916, 0.7128, 0.0631], ["Se", 0.3579, 0.3798, 0.995], ["Se", 0.3583, 0.3793, 0.1311], ["W", 0.8595, 0.0484, 0.0646], ["Se", 0.5234, 0.7139, 0.9955], ["Se", 0.5247, 0.7143, 0.1315], ["W", 0.6933, 0.2151, 0.0647], ["Se", 0.3577, 0.8806, 0.9962], ["Se", 0.359, 0.882, 0.1328], ["W", 0.8589, 0.5471, 0.0644], ["Se", 0.5262, 0.2135, 0.9954], ["Se", 0.5257, 0.2157, 0.1315], ["W", 0.0256, 0.879, 0.0635], ["Se", 0.6932, 0.5471, 0.9947], ["Se", 0.6914, 0.5477, 0.1321], ["W", 0.0229, 0.3789, 0.0656], ["Se", 0.693, 0.0483, 0.997], ["Se", 0.6917, 0.0468, 0.1332], ["O", 0.8702, 0.5557, 0.7139], ["Tm", 0.4502, 0.7661, 0.7254], ["O", 0.177, 0.5113, 0.3017], ["Tm", 0.4039, 0.6566, 0.2838], ["O", 0.3138, 0.9577, 0.343], ["Tm", 0.9601, 0.2527, 0.6194], ["O", 0.1895, 0.9224, 0.7925], ["O", 0.6008, 0.3001, 0.3032], ["O", 0.4527, 0.015, 0.4393], ["O", 0.6047, 0.9791, 0.7072], ["Tm", 0.5565, 0.6464, 0.4069], ["O", 0.6554, 0.5576, 0.3518], ["O", 0.1349, 0.987, 0.4379], ["Tm", 0.3876, 0.4356, 0.7511], ["O", 0.2344, 0.245, 0.2565], ["Tm", 0.1178, 0.6746, 0.3076], ["Tm", 0.51, 0.797, 0.8622], ["Tm", 0.2034, 0.59, 0.6551], ["Tm", 0.2524, 0.4075, 0.5286], ["O", 0.2445, 0.7945, 0.5175], ["O", 0.4376, 0.7408, 0.3695], ["O", 0.3838, 0.5091, 0.458], ["O", 0.2515, 0.1984, 0.7257], ["Tm", 0.5536, 0.6005, 0.6346], ["O", 0.0131, 0.4136, 0.6778], ["O", 0.3863, 0.0989, 0.6405], ["Tm", 0.6593, 0.3782, 0.7433], ["Tm", 0.0107, 0.7773, 0.7432], ["Tm", 0.0874, 0.0634, 0.5132], ["Tm", 0.5739, 0.068, 0.6369], ["Tm", 0.1923, 0.2064, 0.4046], ["Tm", 0.7866, 0.5216, 0.4162], ["O", 0.9006, 0.7342, 0.3871], ["O", 0.4471, 0.8791, 0.7978], ["Tm", 0.492, 0.1597, 0.3687], ["O", 0.6148, 0.0668, 0.3353], ["Tm", 0.3229, 0.0604, 0.7342], ["O", 0.8441, 0.3666, 0.3928], ["O", 0.896, 0.87, 0.7585], ["O", 0.996, 0.1044, 0.6791], ["O", 0.8376, 0.0806, 0.7666], ["O", 0.6925, 0.7795, 0.8667], ["O", 0.9255, 0.3836, 0.5675], ["O", 0.1666, 0.3273, 0.7941], ["O", 0.3446, 0.2169, 0.3523], ["Tm", 0.7793, 0.9594, 0.6923], ["Tm", 0.4929, 0.3852, 0.4905], ["Tm", 0.796, 0.3284, 0.3087], ["Tm", 0.4398, 0.949, 0.2745], ["O", 0.6617, 0.5826, 0.4688], ["Tm", 0.7518, 0.985, 0.2959], ["O", 0.9082, 0.5981, 0.4937], ["O", 0.2766, 0.2433, 0.4866], ["O", 0.1431, 0.9184, 0.6822], ["O", 0.0678, 0.6568, 0.6116], ["Tm", 0.8592, 0.485, 0.6287], ["O", 0.8171, 0.8492, 0.2626], ["O", 0.7919, 0.3189, 0.7841], ["O", 0.6395, 0.0186, 0.8691], ["Tm", 0.9785, 0.4753, 0.7595], ["O", 0.2557, 0.5729, 0.5707], ["O", 0.216, 0.6657, 0.7394], ["Tm", 0.8491, 0.6956, 0.3035], ["Tm", 0.7233, 0.9509, 0.5321], ["Tm", 0.0335, 0.11, 0.7644], ["O", 0.2931, 0.7549, 0.2587], ["O", 0.6394, 0.7482, 0.7044], ["O", 0.1238, 0.9708, 0.5773], ["Tm", 0.0911, 0.2975, 0.2948], ["Tm", 0.2427, 0.5398, 0.3969], ["Tm", 0.2185, 0.868, 0.6063], ["O", 0.4973, 0.5459, 0.2434], ["O", 0.0476, 0.0721, 0.3403], ["O", 0.9008, 0.5388, 0.2945], ["O", 0.4321, 0.428, 0.5745], ["Tm", 0.925, 0.9261, 0.4074], ["Tm", 0.8042, 0.6849, 0.5304], ["O", 0.57, 0.2891, 0.5422], ["O", 0.3658, 0.5562, 0.6853], ["Tm", 0.5788, 0.9328, 0.4078], ["O", 0.7423, 0.1041, 0.4668], ["O", 0.5235, 0.1694, 0.7577], ["O", 0.5876, 0.4874, 0.7903], ["O", 0.7307, 0.8858, 0.3744], ["O", 0.1115, 0.445, 0.4748], ["O", 0.5471, 0.9987, 0.5539], ["Tm", 0.2361, 0.8711, 0.4311], ["O", 0.3926, 0.5033, 0.3478], ["O", 0.0171, 0.644, 0.808], ["O", 0.1587, 0.6764, 0.3949], ["O", 0.1048, 0.3262, 0.3796], ["O", 0.5178, 0.4242, 0.6891], ["O", 0.6048, 0.7701, 0.5823], ["Tm", 0.686, 0.6975, 0.7857], ["Tm", 0.2267, 0.7679, 0.8161], ["O", 0.3616, 0.0719, 0.2408], ["O", 0.7753, 0.0676, 0.6147], ["Tm", 0.5979, 0.1586, 0.4936], ["O", 0.3708, 0.8148, 0.6383], ["Tm", 0.0722, 0.5768, 0.5252], ["Tm", 0.1639, 0.109, 0.6424], ["O", 0.8819, 0.2041, 0.2811], ["O", 0.0589, 0.8231, 0.2848], ["Tm", 0.4221, 0.7747, 0.548], ["O", 0.5587, 0.8091, 0.4768], ["O", 0.9969, 0.1261, 0.4511], ["O", 0.7272, 0.5672, 0.6038], ["O", 0.8701, 0.8901, 0.5057], ["O", 0.5866, 0.3087, 0.4332], ["O", 0.4794, 0.6577, 0.7951], ["O", 0.6797, 0.292, 0.6544], ["O", 0.1098, 0.2221, 0.5779], ["Tm", 0.9395, 0.2753, 0.4386], ["Tm", 0.4839, 0.4041, 0.307], ["Tm", 0.6611, 0.1015, 0.7855], ["O", 0.3004, 0.7026, 0.8857], ["Tm", 0.193, 0.0313, 0.297], ["O", 0.5655, 0.8627, 0.2598], ["Tm", 0.5132, 0.3116, 0.6196], ["H", 0.5557, 0.5791, 0.2119], ["H", 0.4049, 0.142, 0.2137], ["H", 0.8486, 0.8655, 0.2249], ["H", 0.2566, 0.2644, 0.218], ["H", 0.1599, 0.3584, 0.8301], ["H", 0.25, 0.6422, 0.9154], ["H", 0.7117, 0.0603, 0.8954], ["H", 0.7676, 0.827, 0.8913]]}, "structure_after_r2scan": {"lattice_angstrom": [[11.424, 0.0, 0.0], [-5.712, 9.894, 0.0], [0.0, 0.0, 24.259]], "sites_fractional": [["W", 0.2214, 0.7349, 0.0673], ["Se", 0.8881, 0.401, 0.9981], ["Se", 0.8867, 0.4018, 0.1366], ["W", 0.3882, 0.0685, 0.0658], ["Se", 0.0558, 0.7326, 0.9969], ["Se", 0.0549, 0.7357, 0.1357], ["W", 0.2202, 0.2337, 0.0649], ["Se", 0.8878, 0.9018, 0.9963], ["Se", 0.8889, 0.9002, 0.133], ["W", 0.3883, 0.5674, 0.0663], ["Se", 0.0531, 0.2353, 0.9972], ["Se", 0.0549, 0.2325, 0.1356], ["W", 0.5543, 0.9018, 0.0661], ["Se", 0.2175, 0.5641, 0.0006], ["Se", 0.2221, 0.5676, 0.1365], ["W", 0.5553, 0.4012, 0.0653], ["Se", 0.2219, 0.0677, 0.996], ["Se", 0.2193, 0.0664, 0.1335], ["W", 0.7205, 0.7342, 0.0648], ["Se", 0.3883, 0.4016, 0.9965], ["Se", 0.3875, 0.3994, 0.1336], ["W", 0.8885, 0.0682, 0.0661], ["Se", 0.5523, 0.7346, 0.9966], ["Se", 0.5555, 0.736, 0.1342], ["W", 0.7215, 0.2355, 0.0669], ["Se", 0.3871, 0.901, 0.9975], ["Se", 0.3891, 0.9032, 0.1352], ["W", 0.8888, 0.5684, 0.0664], ["Se", 0.5559, 0.2345, 0.9969], ["Se", 0.5538, 0.235, 0.1348], ["W", 0.055, 0.9, 0.0646], ["Se", 0.7226, 0.5678, 0.9966], ["Se", 0.7212, 0.5689, 0.1345], ["W", 0.0522, 0.3989, 0.068], ["Se", 0.7221, 0.0696, 0.9984], ["Se", 0.7213, 0.0673, 0.1356], ["O", 0.8564, 0.5424, 0.7144], ["Tm", 0.4394, 0.757, 0.7258], ["O", 0.1656, 0.5098, 0.3007], ["Tm", 0.3897, 0.6506, 0.2835], ["O", 0.3036, 0.9503, 0.3414], ["Tm", 0.9479, 0.2432, 0.6198], ["O", 0.1751, 0.914, 0.7918], ["O", 0.5881, 0.2918, 0.2988], ["O", 0.4456, 0.0105, 0.4377], ["O", 0.5965, 0.9679, 0.7079], ["Tm", 0.5442, 0.6359, 0.4061], ["O", 0.6429, 0.5489, 0.3513], ["O", 0.129, 0.9857, 0.4344], ["Tm", 0.3752, 0.4225, 0.75], ["O", 0.2431, 0.2555, 0.2555], ["Tm", 0.1073, 0.6746, 0.3067], ["Tm", 0.5031, 0.7872, 0.8621], ["Tm", 0.1927, 0.5827, 0.6548], ["Tm", 0.2414, 0.3989, 0.5288], ["O", 0.2346, 0.7892, 0.5171], ["O", 0.4265, 0.7329, 0.3683], ["O", 0.3706, 0.4954, 0.4561], ["O", 0.2408, 0.1879, 0.7245], ["Tm", 0.5449, 0.5923, 0.6339], ["O", 0.0024, 0.4059, 0.6777], ["O", 0.3691, 0.0846, 0.6382], ["Tm", 0.6469, 0.3653, 0.7424], ["Tm", 0.9996, 0.7643, 0.7415], ["Tm", 0.0803, 0.0563, 0.5112], ["Tm", 0.5619, 0.0541, 0.6372], ["Tm", 0.1925, 0.2151, 0.4042], ["Tm", 0.7791, 0.517, 0.4154], ["O", 0.8916, 0.7307, 0.3855], ["O", 0.4398, 0.872, 0.7994], ["Tm", 0.4863, 0.1574, 0.3684], ["O", 0.6101, 0.0635, 0.333], ["Tm", 0.3112, 0.0483, 0.7325], ["O", 0.831, 0.358, 0.391], ["O", 0.8847, 0.8579, 0.7573], ["O", 0.9851, 0.0966, 0.6795], ["O", 0.8286, 0.0686, 0.7671], ["O", 0.6872, 0.7701, 0.8663], ["O", 0.9149, 0.3745, 0.5666], ["O", 0.1579, 0.3122, 0.7954], ["O", 0.3373, 0.211, 0.3504], ["Tm", 0.7694, 0.947, 0.6919], ["Tm", 0.4873, 0.3813, 0.4912], ["Tm", 0.7862, 0.3218, 0.3065], ["Tm", 0.4315, 0.9461, 0.2728], ["O", 0.6533, 0.5786, 0.4679], ["Tm", 0.7437, 0.9817, 0.2923], ["O", 0.8979, 0.592, 0.493], ["O", 0.271, 0.2354, 0.4871], ["O", 0.13, 0.9074, 0.6815], ["O", 0.0568, 0.6466, 0.6113], ["Tm", 0.8452, 0.4756, 0.6274], ["O", 0.8034, 0.8406, 0.2556], ["O", 0.7797, 0.307, 0.7847], ["O", 0.6368, 0.0075, 0.8712], ["Tm", 0.9662, 0.4631, 0.7599], ["O", 0.2472, 0.567, 0.5702], ["O", 0.2082, 0.6649, 0.7387], ["Tm", 0.8321, 0.6876, 0.3028], ["Tm", 0.7148, 0.945, 0.5309], ["Tm", 0.0238, 0.0946, 0.7651], ["O", 0.2818, 0.7532, 0.2557], ["O", 0.6274, 0.7357, 0.7049], ["O", 0.0956, 0.9509, 0.5773], ["Tm", 0.0845, 0.2935, 0.2941], ["Tm", 0.2295, 0.5348, 0.3965], ["Tm", 0.2064, 0.8599, 0.6046], ["O", 0.5045, 0.5591, 0.2431], ["O", 0.0444, 0.0789, 0.3368], ["O", 0.8887, 0.5354, 0.2936], ["O", 0.4216, 0.4198, 0.5745], ["Tm", 0.9182, 0.9259, 0.4048], ["Tm", 0.7978, 0.684, 0.5293], ["O", 0.5691, 0.2889, 0.543], ["O", 0.3554, 0.5479, 0.6859], ["Tm", 0.571, 0.926, 0.4061], ["O", 0.7323, 0.0952, 0.4658], ["O", 0.5132, 0.155, 0.7552], ["O", 0.5704, 0.4707, 0.7907], ["O", 0.7229, 0.8814, 0.3707], ["O", 0.1038, 0.4402, 0.4745], ["O", 0.538, 0.9915, 0.553], ["Tm", 0.2277, 0.8673, 0.43], ["O", 0.3749, 0.4898, 0.3462], ["O", 0.0083, 0.6335, 0.8088], ["O", 0.1466, 0.6717, 0.3941], ["O", 0.0896, 0.3234, 0.3785], ["O", 0.5092, 0.4165, 0.6883], ["O", 0.5978, 0.7651, 0.582], ["Tm", 0.6736, 0.6817, 0.7849], ["Tm", 0.2174, 0.7626, 0.8167], ["O", 0.3598, 0.0755, 0.2376], ["O", 0.7627, 0.0579, 0.6147], ["Tm", 0.5907, 0.1535, 0.4935], ["O", 0.3631, 0.8101, 0.6379], ["Tm", 0.0626, 0.571, 0.5248], ["Tm", 0.149, 0.0971, 0.6413], ["O", 0.8759, 0.202, 0.2764], ["O", 0.0448, 0.8235, 0.2822], ["Tm", 0.4137, 0.7681, 0.5472], ["O", 0.5494, 0.8015, 0.4755], ["O", 0.9941, 0.1258, 0.4495], ["O", 0.7206, 0.5667, 0.6035], ["O", 0.861, 0.8871, 0.5006], ["O", 0.5785, 0.3039, 0.433], ["O", 0.4699, 0.6476, 0.796], ["O", 0.6662, 0.2817, 0.6546], ["O", 0.0981, 0.2121, 0.5771], ["Tm", 0.9295, 0.2703, 0.4387], ["Tm", 0.4719, 0.3997, 0.3035], ["Tm", 0.6508, 0.0886, 0.786], ["O", 0.2949, 0.7001, 0.8876], ["Tm", 0.1889, 0.0305, 0.2967], ["O", 0.5552, 0.8565, 0.2576], ["Tm", 0.4977, 0.2976, 0.6195], ["H", 0.5816, 0.6287, 0.2237], ["H", 0.4311, 0.169, 0.2369], ["H", 0.8922, 0.8857, 0.2389], ["H", 0.2578, 0.2699, 0.2164], ["H", 0.1507, 0.3489, 0.8301], ["H", 0.239, 0.633, 0.9142], ["H", 0.7177, 0.0495, 0.893], ["H", 0.7715, 0.8329, 0.8833]]}, "definitions": "The barrier for holes is the channel's valence edge less the insulator's, and that for electrons is the insulator's conduction edge less the channel's. By our own rule, the glass's valence edge passes over one filled level for every 20 anions, which in oxides usually puts it 0.2 to 0.7 eV under the highest, and with nitrogen can put it further. Its conduction edge passes over up to as many empty levels that are spread over fewer than ten atoms.", "run_times": ["r²SCAN and HSE06 on the channel in our DFT code, 2 runs (3 to 12 atoms): 24 to 45 s each on 16 vCPUs (AMD EPYC, Intel Xeon).", "melt, quench and vibrations of the glass with PET-MAD, 6 runs (100 atoms): 1,040 to 2,305 s each on 4 vCPUs (AMD EPYC, Intel Xeon).", "r²SCAN relaxation of the glass in our DFT code, 6 runs (100 atoms): 101 to 878 s each on 16 vCPUs (AMD EPYC, Intel Xeon).", "levels of the glass in our DFT code, once with HSE06 and twice with dielectric-dependent PBE0, 6 runs (100 atoms): 205 to 472 s each on 16 vCPUs (AMD EPYC, Intel Xeon).", "melt and quench of the film with PET-MAD, 16 runs (127 atoms): 1,389 to 2,762 s each on 4 vCPUs (AMD EPYC).", "relaxation of the sheet on the film with PET-MAD and D3, 16 runs (163 atoms): 374 to 580 s each on 4 vCPUs (AMD EPYC, Intel Xeon).", "r²SCAN+rVV10 relaxation of the stack in our DFT code, 16 runs (163 atoms): 100 to 180 s each on 16 vCPUs (AMD EPYC)."]}